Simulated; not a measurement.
{"material": "amorphous SiO₂/largely crystalline HfO₂ with an oxide layer of 50% Ca and 50% Sn", "family": "dipole layers between amorphous silica and largely crystalline hafnia", "design": {"dopant": "Sn", "codopant": "Ca", "share": 50}, "added_cations_1e14_per_cm2": {"Ca": 3.63, "Sn": 3.63}, "method": "Learned potentials made this structure. NEP89 quenched the two films, and PET-MAD relaxed them, and then, with every mass set to 25 u, melted the middle of the stack at 5000 K, held it at 3200 K for 4.5 ps, cooled it to 1400 K in 9 ps and then to 100 K, and relaxed it. r²SCAN at 500 eV (PAW, Γ point, dipole correction) then relaxed it for up to 12 steps, towards 0.12 eV/Å. Atoms tagged 0 stayed where the potentials put them, and those tagged 2 moved as one body. The undoped stacks' and crystalline oxides' values were calculated beforehand in the DFT code, with the same PAW files. A threshold shift is the vacuum step of a blank, which is the same stack with a layer of HfO₂, less this stack's.", "check_against_measurements": "This method missed its check: for six elements, differences between mean shifts were 0.32 V off, where 0.25 was allowed and predicting no change gives 0.44. That supports a large change's direction, and not its size. The other quantities are unchecked. No measured shift was compared for Ca. No measured shift was compared for Sn.", "limits": "There is no silicon channel, gate metal or fixed charge, and the layer was put at the interface by hand. The potentials have no explicit long-range electrostatics. PET-MAD's energies favour large dipoles more than r²SCAN's do, so it probably exaggerates differences between layers. The slab's free faces can set its gap. The melt's height is fixed by an assumed volume for each oxide, which the added thickness mostly repeats.", "note": "This is one small glass. Its step scatters from glass to glass by 0.6 to 1.2 V, depending on the layer, so only the mean of many is a prediction. A state's shares are as the DFT code divides it among the atoms, and another division would give other shares.", "zero_of_the_shifts": "The blank only adds HfO₂ to HfO₂, which should shift nothing, yet its vacuum step lies 0.26 ± 0.05 V from that of the stack with no layer, for an unknown cause. So the zero of these shifts is unsure by about that much, and those from the blank were mostly more negative than the measured ones.", "threshold_shift_of_all_cells_V": {"mean": -0.522, "standard_error": 0.074, "cells": 123, "mean_from_the_stack_with_no_layer": -0.273}, "r2SCAN": {"vacuum_step_hafnia_less_silica_eV": -0.645, "slab_gap_eV": 2.832, "highest_filled_state_shares": {"Si": 0.0, "O": 0.95, "Hf": 0.04, "Ca": 0.0, "Sn": 0.0}, "lowest_empty_state_shares": {"Si": 0.01, "O": 0.56, "Hf": 0.03, "Ca": 0.03, "Sn": 0.37}, "threshold_shift_V": -1.15, "largest_force_left_eV_per_angstrom": 0.093, "dopants": {"Ca": {"effective_coordination_number": 5.02, "oxygen_bond_angstrom": 2.354, "share_of_its_oxygens_on_Si": 0.55, "share_of_its_oxygens_on_Hf": 0.4}, "Sn": {"effective_coordination_number": 5.04, "oxygen_bond_angstrom": 2.021, "share_of_its_oxygens_on_Si": 0.37, "share_of_its_oxygens_on_Hf": 0.58}}, "Si_O_Si_bridges": 42, "oxygens_on_one_Si": 12, "O_O_bonds": 0}, "structure_from_the_learned_potentials": {"cell_angstrom": [10.5, 10.5, 29.0], "elements": "Si O O Si O O Si O O O O O O O O O O O Si Si O Si O O O O Si Si O O Si O O Si Si O Si O Si Si O O O O Si Si O O O O O O O Si Si O O O Si Si Si O O Si O O O Si O O O Si O O O O Hf O O O O Hf O O O O Hf O O O O O O Hf O Hf O O Hf O O O O Hf Hf Hf Hf Hf O Hf Hf Hf Hf O Hf Hf Hf O Hf O O O O Hf O Hf O O O O O O O O O O Hf O O Hf O Hf O O O O Ca Ca Ca O O Ca O O Sn O O O O O Sn Sn O Sn", "tags": "00100110100011011001000010011011101100100111100001101101110010010111010111121121111211222212122221221222112121112122112211122111221212221122211211111111111111111111", "positions_angstrom": [[9.808, 4.388, 6.073], [6.827, 3.411, 7.867], [8.101, 6.398, 12.065], [0.954, 9.727, 6.521], [6.502, 7.398, 5.525], [4.869, 6.732, 9.962], [2.992, 4.51, 9.246], [2.878, 5.903, 8.429], [8.628, 7.686, 9.846], [0.759, 0.532, 5.535], [5.803, 4.938, 6.077], [9.678, 7.114, 7.528], [5.327, 5.716, 12.456], [3.983, 1.564, 12.062], [9.866, 4.404, 7.688], [3.33, 8.548, 9.174], [0.664, 1.488, 11.02], [4.779, 7.23, 7.362], [6.358, 0.833, 6.509], [9.641, 1.804, 10.716], [8.28, 4.0, 5.679], [10.03, 7.358, 5.965], [0.396, 3.266, 5.58], [7.738, 0.859, 7.407], [6.159, 4.531, 10.227], [0.888, 8.255, 5.839], [6.811, 3.658, 6.27], [9.271, 6.751, 11.07], [2.569, 9.796, 11.339], [4.859, 0.7, 7.225], [10.329, 4.318, 9.234], [1.673, 6.792, 13.879], [5.22, 6.676, 14.928], [3.263, 0.778, 7.659], [5.831, 3.35, 9.179], [3.498, 4.721, 10.814], [3.914, 7.117, 8.705], [10.159, 9.804, 7.543], [5.374, 1.054, 11.347], [6.037, 6.415, 6.72], [4.265, 3.652, 8.686], [1.115, 9.442, 13.343], [5.884, 2.002, 10.086], [1.468, 3.922, 9.373], [5.037, 5.462, 10.946], [0.844, 1.93, 6.385], [7.196, 6.24, 7.878], [6.655, 10.052, 5.528], [10.175, 5.834, 5.399], [8.814, 1.794, 12.096], [10.059, 5.599, 10.181], [2.39, 1.992, 6.948], [0.013, 7.598, 11.779], [3.592, 9.852, 10.122], [7.415, 8.677, 5.922], [8.571, 10.313, 13.838], [9.421, 3.178, 9.923], [3.191, 0.714, 9.259], [9.21, 0.554, 8.054], [8.287, 7.394, 8.297], [7.889, 1.166, 13.272], [6.299, 2.237, 5.664], [8.869, 8.301, 5.277], [0.635, 7.857, 13.401], [10.222, 1.77, 7.585], [4.582, 2.82, 17.924], [5.111, 10.1, 10.623], [7.871, 3.618, 15.347], [7.6, 8.695, 7.564], [9.145, 0.55, 9.697], [2.43, 9.941, 7.189], [8.644, 8.934, 14.751], [6.152, 2.74, 19.891], [9.733, 0.1, 20.026], [6.274, 5.632, 19.963], [6.276, 8.92, 23.711], [6.209, 4.122, 18.289], [2.771, 4.048, 16.026], [2.778, 8.922, 23.713], [9.997, 2.548, 19.417], [7.658, 8.341, 18.709], [9.505, 9.427, 18.205], [0.983, 4.933, 18.086], [4.522, 6.517, 21.709], [4.381, 9.424, 13.498], [1.738, 7.402, 17.682], [4.521, 2.519, 23.285], [9.774, 6.481, 23.67], [1.024, 9.242, 21.9], [2.774, 3.668, 23.723], [6.478, 0.893, 12.514], [6.272, 1.226, 23.656], [4.407, 5.36, 18.027], [2.775, 10.357, 22.18], [1.017, 1.271, 21.7], [6.276, 10.357, 22.183], [4.52, 1.266, 21.699], [6.213, 9.913, 16.219], [9.776, 10.361, 22.186], [9.776, 8.924, 23.718], [9.764, 5.319, 20.025], [4.525, 9.24, 21.894], [8.025, 1.27, 21.704], [4.526, 7.773, 23.29], [1.092, 1.223, 19.45], [8.037, 1.589, 19.645], [1.022, 2.519, 23.29], [2.806, 3.96, 18.186], [6.269, 3.668, 23.713], [1.113, 6.566, 19.416], [8.2, 6.63, 19.586], [9.612, 4.064, 18.08], [8.027, 7.773, 23.29], [9.965, 7.771, 19.31], [6.273, 5.108, 22.189], [2.773, 5.108, 22.195], [4.364, 6.601, 19.63], [7.889, 2.988, 18.262], [1.025, 7.775, 23.295], [9.772, 1.228, 23.66], [1.578, 1.844, 13.692], [0.985, 10.116, 18.113], [6.255, 0.146, 20.049], [9.774, 5.111, 22.196], [8.028, 6.519, 21.708], [2.85, 9.053, 18.193], [2.686, 2.594, 19.707], [7.977, 0.34, 18.094], [8.025, 3.993, 21.903], [8.029, 9.242, 21.898], [2.765, 5.26, 20.004], [2.775, 6.48, 23.666], [2.712, 7.834, 19.893], [2.77, 1.226, 23.651], [1.024, 3.994, 21.908], [6.278, 6.477, 23.66], [5.106, 8.655, 15.12], [4.872, 8.204, 18.604], [4.52, 3.99, 21.898], [8.023, 2.522, 23.29], [9.772, 3.67, 23.722], [4.468, 1.519, 19.6], [2.794, 0.061, 20.019], [1.02, 6.522, 21.712], [7.623, 2.176, 14.512], [9.303, 3.604, 16.125], [2.825, 6.404, 15.728], [2.168, 2.926, 11.818], [0.407, 9.728, 11.065], [3.528, 8.616, 16.29], [9.083, 9.174, 16.274], [5.441, 1.581, 16.111], [4.471, 0.237, 18.033], [7.869, 4.816, 14.286], [6.794, 6.297, 13.668], [9.725, 7.88, 14.184], [6.514, 3.676, 16.258], [8.044, 5.453, 18.002], [7.222, 8.164, 14.421], [3.482, 0.931, 15.176], [2.063, 2.27, 15.59], [6.228, 9.647, 18.219], [1.501, 2.231, 17.502], [2.84, 0.106, 13.327]]}, "structure_after_r2SCAN": {"cell_angstrom": [10.5, 10.5, 29.0], "elements": "Si O O Si O O Si O O O O O O O O O O O Si Si O Si O O O O Si Si O O Si O O Si Si O Si O Si Si O O O O Si Si O O O O O O O Si Si O O O Si Si Si O O Si O O O Si O O O Si O O O O Hf O O O O Hf O O O O Hf O O O O O O Hf O Hf O O Hf O O O O Hf Hf Hf Hf Hf O Hf Hf Hf Hf O Hf Hf Hf O Hf O O O O Hf O Hf O O O O O O O O O O Hf O O Hf O Hf O O O O Ca Ca Ca O O Ca O O Sn O O O O O Sn Sn O Sn", "tags": "00100110100011011001000010011011101100100111100001101101110010010111010111121121111211222212122221221222112121112122112211122111221212221122211211111111111111111111", "positions_angstrom": [[9.808, 4.388, 6.073], [6.827, 3.411, 7.867], [8.371, 6.123, 11.994], [0.954, 9.727, 6.521], [6.502, 7.398, 5.525], [4.883, 6.704, 9.931], [2.998, 4.513, 9.239], [2.878, 5.903, 8.429], [8.619, 7.617, 9.853], [0.759, 0.532, 5.535], [5.803, 4.938, 6.077], [9.678, 7.114, 7.528], [5.45, 5.77, 12.377], [4.3, 1.323, 12.129], [9.866, 4.404, 7.688], [3.246, 8.503, 9.164], [0.788, 1.433, 10.72], [4.779, 7.23, 7.362], [6.358, 0.833, 6.509], [9.751, 1.761, 10.592], [8.28, 4.0, 5.679], [10.03, 7.358, 5.965], [0.396, 3.266, 5.58], [7.738, 0.859, 7.407], [6.159, 4.452, 10.238], [0.888, 8.255, 5.839], [6.811, 3.658, 6.27], [9.432, 6.712, 10.986], [2.56, 9.817, 11.352], [4.859, 0.7, 7.225], [10.395, 4.295, 9.208], [1.878, 6.253, 13.548], [5.594, 6.133, 14.918], [3.263, 0.778, 7.659], [5.83, 3.302, 9.163], [3.52, 4.684, 10.81], [3.914, 7.117, 8.705], [10.159, 9.804, 7.543], [5.546, 0.835, 11.201], [6.037, 6.415, 6.72], [4.265, 3.652, 8.686], [1.488, 8.953, 13.534], [5.917, 1.906, 9.994], [1.514, 3.851, 9.293], [5.052, 5.434, 10.911], [0.844, 1.93, 6.385], [7.196, 6.24, 7.878], [6.655, 10.052, 5.528], [10.175, 5.834, 5.399], [9.168, 1.478, 12.091], [10.251, 5.639, 10.059], [2.39, 1.992, 6.948], [0.153, 7.6, 11.69], [3.527, 9.81, 10.08], [7.415, 8.677, 5.922], [8.888, 9.816, 13.467], [9.469, 3.218, 9.989], [3.187, 0.716, 9.263], [9.21, 0.554, 8.054], [8.287, 7.394, 8.297], [8.108, 0.709, 13.054], [6.299, 2.237, 5.664], [8.869, 8.301, 5.277], [0.896, 7.434, 13.261], [10.222, 1.77, 7.585], [4.71, 2.305, 17.649], [5.097, 9.955, 10.446], [8.006, 3.071, 15.079], [7.6, 8.695, 7.564], [9.055, 0.585, 9.663], [2.43, 9.941, 7.189], [8.897, 8.474, 14.514], [6.295, 2.187, 19.595], [9.88, -0.466, 19.731], [6.414, 5.075, 19.643], [6.407, 8.332, 23.408], [6.365, 3.588, 18.004], [2.845, 3.548, 15.744], [2.909, 8.334, 23.41], [10.108, 2.001, 19.201], [7.818, 7.766, 18.348], [9.661, 8.898, 17.955], [1.122, 4.437, 17.788], [4.654, 5.929, 21.406], [4.694, 9.036, 13.322], [1.868, 6.904, 17.385], [4.652, 1.931, 22.982], [9.905, 5.893, 23.367], [1.156, 8.654, 21.597], [2.906, 3.08, 23.419], [6.814, 0.476, 12.134], [6.403, 0.638, 23.353], [4.525, 4.837, 17.718], [2.906, 9.769, 21.876], [1.148, 0.683, 21.397], [6.408, 9.769, 21.88], [4.652, 0.678, 21.396], [6.373, 9.411, 15.979], [9.907, 9.773, 21.883], [9.907, 8.336, 23.414], [9.901, 4.753, 19.717], [4.657, 8.652, 21.591], [8.156, 0.682, 21.4], [4.657, 7.185, 22.986], [1.21, 0.682, 19.181], [8.167, 1.064, 19.368], [1.153, 1.931, 22.987], [2.939, 3.442, 17.903], [6.4, 3.08, 23.409], [1.245, 6.025, 19.127], [8.346, 6.065, 19.276], [9.793, 3.48, 17.803], [8.158, 7.185, 22.987], [10.102, 7.221, 19.026], [6.404, 4.52, 21.886], [2.904, 4.52, 21.892], [4.504, 6.053, 19.336], [8.04, 2.444, 17.958], [1.156, 7.187, 22.992], [9.904, 0.64, 23.357], [1.642, 1.315, 13.431], [1.143, 9.611, 17.824], [6.379, -0.419, 19.765], [9.906, 4.523, 21.893], [8.159, 5.931, 21.404], [2.99, 8.53, 17.925], [2.799, 2.032, 19.376], [8.113, -0.206, 17.853], [8.156, 3.405, 21.6], [8.16, 8.654, 21.594], [2.903, 4.7, 19.699], [2.906, 5.892, 23.363], [2.848, 7.28, 19.599], [2.902, 0.638, 23.348], [1.155, 3.406, 21.605], [6.409, 5.889, 23.357], [5.336, 8.113, 14.921], [5.024, 7.677, 18.36], [4.651, 3.402, 21.594], [8.154, 1.934, 22.986], [9.903, 3.082, 23.419], [4.597, 0.975, 19.314], [2.93, -0.495, 19.715], [1.152, 5.934, 21.409], [7.745, 1.559, 14.368], [9.457, 3.078, 15.809], [2.971, 5.897, 15.497], [2.441, 2.523, 11.614], [0.32, 9.987, 11.879], [3.716, 8.095, 16.015], [9.299, 8.868, 15.994], [5.56, 1.066, 15.884], [4.624, -0.294, 17.755], [7.956, 4.158, 13.891], [7.062, 5.842, 13.528], [10.0, 7.378, 14.089], [6.655, 3.171, 15.979], [8.222, 4.896, 17.697], [7.474, 7.739, 14.203], [3.514, 0.55, 15.093], [2.005, 1.831, 15.332], [6.383, 9.099, 17.964], [1.414, 1.804, 17.22], [3.136, -0.309, 13.299]]}, "run_times": ["melt and quench of 2 cells with the learned potential PET-MAD, 64 runs (164 atoms): 2,916 to 5,098 s each on 4 vCPUs (AMD EPYC, Intel Xeon).", "r²SCAN relaxation, 128 runs (164 atoms): 119 to 1,020 s each on 16 vCPUs (AMD EPYC, Intel Xeon).", "HSE06 single point, 2 runs (164 atoms): 821 to 843 s each on 16 vCPUs (Intel Xeon)."]}